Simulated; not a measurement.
{"formula": "YAu", "space_group": "Pm-3m", "property": "orbital make-up of the electronic states", "method": {"name": "r²SCAN, with Löwdin's projections of the states", "program": "our DFT code", "known_error": "In our tests on 61 crystals, our DFT code and VASP agreed within 0.05 eV on a centre and 1 point on a share nine times in ten, but another choice of orbitals often changes a share by 10 to 60% of itself, and typically moves a centre by 0.1 eV, or by 0.3 for an early metal's d and 0.7 for a metal's p."}, "notes": ["Our DFT code projects the states on free atoms' orbitals, made orthogonal by Löwdin's method, and our own script averages over energy, so counts and shares are approximate.", "A shell's centre is the mean energy of the middle 80% of its filled states, over all its element's atoms, and its marks are the means around their 10% and 90% points. Its count includes its share of the bonds, so a formally empty shell has one too.", "Energies are from the Fermi level, and states are counted down to −12 eV, or −17 for Y 4d. A shell may have gaps between its marks, so its centre is a mean and needn't be a level. Weight in a distant band can pull a mark far out, and the centre too.", "Densities of states are of both spins, and are converged to about 5%, except beside narrow peaks and in dips. Those at the Fermi level are averaged over about 0.1 eV, so beside a steep edge they take in its tail.", "The rest of the states lies in shells that aren't named, such as most elements' outer s, or in no orbital, as between the atoms. Most metals' empty p shells aren't projected on, so their neighbours' counts and shares take in part of that weight.", "The d shell of Y is wide enough to take in part of the neighbours' states, so its weight in the filled states and at the Fermi level can be too high.", "These states are calculated without spin–orbit coupling, which would split Au 5d.", "The remaining notes are on the crystal's structure and ground state.", "A real form can lie above another if it is made at high pressure or temperature. DFT can also misrank two forms, as r²SCAN puts rutile above anatase, and hcp Co above bcc."], "structure": {"cell": {"a": 3.585}, "sites": [["Y", "1a", 0, 0, 0], ["Au", "1b", 0.5, 0.5, 0.5]], "relaxed_in": "r²SCAN", "starting_structure": "a measured one from the Crystallography Open Database"}, "values": {"filled_shells": {"Y 4d": {"electrons_per_atom": 2.1, "centre_eV": -2.62, "lower_mark_eV": -5.7, "upper_mark_eV": -0.3}, "Au 5d": {"electrons_per_atom": 9.6, "centre_eV": -5.04, "lower_mark_eV": -5.7, "upper_mark_eV": -4.1}}, "states_at_the_fermi_level_per_eV_per_atom": 0.51, "mean_states_per_eV_per_atom_in_ranges_from_the_fermi_level": {"−1.5 to 0 eV": 0.56, "−0.3 to 0 eV": 0.52, "0 to 0.3 eV": 0.53, "0 to 1.5 eV": 0.8}, "shares_at_the_fermi_level_percent": {"Y 4d": 62, "Au 5d": 7, "the rest": 31}, "states_at_the_fermi_level_per_eV_per_atom_of_its_element": {"Y 4d": 0.63, "Au 5d": 0.076}}, "ground_state": {"method": "r²SCAN", "program": "our DFT code", "energy_above_hull_meV_per_atom": 41, "magnetic_order": "none"}, "notes_on_the_results": {"notes": ["Within 1.5 eV of the Fermi level the density of states, per eV and atom and averaged over about 0.1 eV, is highest (1.77) at +0.85 eV. It stays above half of that from +0.58 to +0.97 eV. Within 1.5 eV of the Fermi level it is lowest (0.22) at +1.15 eV.", "The remaining notes are on the crystal's structure and ground state.", "The crystal lies 41 meV per atom above another structure of this formula, one from the Materials Project in space group Cmcm."]}, "run_times": {"this_property": ["Our DFT code, r²SCAN single point with density of states (2 atoms, 10×10×10 k-mesh, 18×18×18 k-mesh for the density of states): 6 s on 4 vCPUs (AMD EPYC)."]}}